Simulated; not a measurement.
{"material": "amorphous W₅₇B₃₁Nb₁₂", "nominal_atomic_percent": {"B": 31.0, "Nb": 12.0, "W": 57.0}, "how_its_cells_were_made": "The learned potential PET-MAD-S 1.6 cooled 6 melts of about 100 atoms (starting temperature 4500 K) at 120 K/ps, with its pressure corrected to DFT's, to 45% of their starting temperature, and then to 300 K in a few ps. VASP, in r²SCAN at one k-point, without spin, then relaxed each glass's atoms and volume at 0 K. So fast a quench leaves more disorder than a real glass has, and the composition may really crystallise or unmix.", "cell": "Number 4 of 6. One cell's values scatter about the glass's.", "atoms_in_the_cell": {"B": 32, "Nb": 12, "W": 58}, "structure": {"method": "A learned potential's quench, relaxed in r²SCAN by VASP.", "cubic_cell_side_angstrom": 11.092, "positions_angstrom": {"B": [[7.72, 6.32, 2.55], [6.08, 4.43, 5.51], [9.87, 1.22, 0.14], [1.88, 0.7, 8.64], [5.98, 10.34, 6.33], [6.78, 2.95, 6.15], [7.67, 7.95, 3.13], [4.82, 7.5, 4.45], [8.36, 3.28, 2.1], [8.73, 6.36, 8.19], [1.09, 2.21, 8.23], [9.12, 10.16, 8.87], [2.66, 4.23, 10.01], [4.25, 6.48, 8.03], [5.86, 6.94, 9.1], [10.39, 8.69, 1.95], [4.53, 1.44, 10.93], [10.39, 2.28, 8.37], [10.57, 5.11, 5.1], [6.12, 9.92, 8.01], [4.07, 5.54, 1.49], [10.84, 6.94, 1.48], [9.59, 9.01, 10.2], [2.75, 4.49, 2.42], [0.9, 2.24, 4.55], [9.76, 4.43, 10.62], [7.29, 3.0, 7.82], [1.9, 10.48, 6.1], [1.18, 7.6, 7.13], [2.36, 8.55, 9.97], [5.29, 0.0, 3.05], [2.2, 9.77, 1.67]], "Nb": [[6.37, 5.27, 7.69], [3.28, 7.75, 0.71], [1.52, 2.0, 10.76], [5.86, 10.98, 10.09], [3.89, 3.34, 0.79], [8.3, 10.21, 6.61], [3.01, 8.45, 5.77], [2.81, 10.65, 10.46], [0.21, 10.98, 1.55], [3.91, 10.84, 7.67], [0.02, 8.96, 5.54], [2.62, 4.54, 7.55]], "W": [[0.58, 5.25, 2.95], [10.61, 3.04, 1.16], [1.66, 5.51, 0.57], [6.05, 2.96, 9.82], [8.33, 10.68, 11.07], [6.28, 1.78, 1.62], [8.45, 7.52, 6.23], [8.79, 1.99, 6.36], [6.07, 8.25, 11.0], [2.14, 1.61, 6.29], [10.79, 5.92, 7.31], [10.35, 8.43, 8.14], [1.14, 8.25, 2.99], [9.01, 4.04, 8.59], [6.48, 4.68, 1.35], [6.87, 0.74, 4.59], [6.9, 9.98, 2.04], [7.54, 5.74, 10.23], [6.2, 1.15, 7.45], [9.98, 3.35, 3.85], [9.22, 5.28, 1.44], [7.22, 3.24, 3.94], [4.56, 2.8, 6.08], [6.79, 6.32, 4.65], [1.66, 2.52, 2.49], [1.31, 6.35, 5.29], [2.01, 6.68, 9.07], [10.17, 6.57, 10.13], [3.49, 0.57, 1.67], [0.51, 4.13, 9.33], [5.68, 7.16, 2.22], [0.57, 8.58, 0.05], [8.24, 2.82, 11.04], [8.84, 1.09, 2.33], [4.89, 4.51, 3.48], [4.22, 2.01, 3.65], [10.43, 0.69, 4.67], [4.24, 5.77, 5.79], [8.62, 7.93, 0.98], [3.09, 6.53, 3.33], [6.34, 9.16, 4.44], [1.68, 9.47, 8.13], [8.49, 1.2, 8.93], [1.77, 10.83, 3.88], [4.59, 5.55, 10.29], [7.67, 8.32, 8.94], [8.53, 4.69, 5.97], [4.31, 8.51, 9.11], [0.06, 3.33, 6.49], [5.73, 8.06, 6.78], [4.18, 10.97, 5.1], [9.14, 9.64, 3.52], [3.57, 2.32, 8.94], [9.64, 6.81, 3.79], [2.38, 3.95, 4.69], [10.89, 0.32, 7.29], [3.94, 9.21, 3.03], [11.01, 10.92, 9.84]]}}, "density": {"method": "The volume that VASP's r²SCAN gave after the learned potential's quench.", "known_error": "Against 31 measured amorphous metals it was 3% high on average, and its root-mean-square error in a change was 9%.", "g_per_cm3": 14.8}, "resistivity": {"method": "Calculated by the Kubo–Greenwood formula, in r²SCAN without spin, by our plane-wave PAW DFT code, at 500 eV on a shifted 3×3×3 mesh. The formula's delta function is broadened to a half-width of 0.1 eV at 1/e of its height. The conductivity is averaged over the axes. The structure is VASP's relaxed one, with no thermal motion, so the temperature enters only by the Fermi function. Spin–orbit coupling, localisation beyond the cell, and a real sample's impurities, voids and surfaces are left out.", "known_error": "It narrowly missed our bar on 93 measured amorphous metals with under 40% of Mn, Fe and Co. It was about 10% low on average, and the root-mean-square error of the logarithm was 26% (32% among films), against 53% for one constant. By a split made afterwards, the 71 that are based on transition metals give 21% against 28%, with 83% of clearly different pairs in the right order, where our bar is 85%. All ten that measure over 300 µΩ cm came out at 0.4 to 0.7 of that. Only one of the 93 held nitrogen, and none was a boride or phosphide of an early transition metal.", "cautions": ["Some of these results are doubtful; see the notes after them."], "at_300_k_microohm_cm": 175.0, "at_other_broadenings_microohm_cm": {"0.05 eV": 187.0, "0.2 eV": 172.0, "0.4 eV": 161.0}, "notes_on_the_results": {"cautions": ["In this cell, the program found no broadening at which the conductivity is level at 300 K.", "Among the checked alloys that were calculated at 100 to 200 µΩ cm, one constant did as well as this method (22%), so a small difference from another such alloy may not be real."]}}, "density_of_states": {"method": "Our sums over the same levels, in r²SCAN without spin, by our plane-wave PAW DFT code, each broadened by exp(−x²/s²) with s = 0.15 eV, and counting both spins.", "known_error": "It wasn't checked against measurements. A measured Sommerfeld coefficient is larger than the bare one, by the electrons' coupling to vibrations and spins.", "at_the_fermi_level_per_ev_and_atom": 0.44}, "run_times": ["r²SCAN ground state and Kubo–Greenwood sums in our DFT code (102 atoms): 168 s on 16 vCPUs (AMD EPYC)."]}